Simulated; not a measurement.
{"step": "Al(N(CH3)2)I2* → Al(N(CH3)2)I* + I*", "face": "Al₃Ti(110)", "about": "Part of a network of reactions for the thermal atomic layer deposition of Al3Ti on itself. The slab was cut from the crystal at rev-vdW-DF2's lattice (a = 3.833, c = 8.610 Å), and is 8.1 Å thick, with its lowest 57% of atoms held and Al outermost. In rev-vdW-DF2 it had the lowest surface energy of 23 endings of 9 low-index faces that aren't polar, each in its smallest cell, at chemical potentials midway between those of the film's equilibria with its two neighbouring solids. In rev-vdW-DF2's tests of this slab with Cl, CO and an adatom, a finer k-mesh than the energies' moved an energy of adsorption by up to 0.03 eV (1.9%), a wider cell (where the site was the same) by 0.007 eV (0.5%), and more held layers by 0.07 eV (4.5%), where the percentages are of those energies' mean size.", "method": "Plane-wave PAW DFT in our DFT code. rev-vdW-DF2 made the structures and vibrations, from starts that learned potentials proposed, and r²SCAN+rVV10, optB88-vdW and RPBE are single points on those structures. optB88-vdW is close kin to rev-vdW-DF2, so their agreement shows little, and RPBE has no dispersion, so it binds large fragments too weakly. A star marks what is adsorbed. Each fragment is alone in its cell on a clean face, where a film that grows is crowded and rough. Energies are electronic, with no zero-point energy unless they say so. The slab is Al66Ti18, with its lowest 48 atoms held, in a cell of 1.40 nm² by 25 Å, with a dipole correction. Its k-mesh is 2×2 shifted for structures and 3×3 shifted for energies, which are extrapolated from a Gaussian smearing of 0.2 eV. Each energy had a search for lower electronic states. rev-vdW-DF2's also tested for a magnet, and the other methods have spin only where it found one. Wavenumbers are with the slab held still, so by the reduced mass the stretch of a bond to one of its atoms is too low, by up to about half where that atom is much the lighter. Reactants and products are each at their lowest found, and apart, from runs that aren't among those timed here. Free molecules and solids were relaxed in rev-vdW-DF2 too, in cells and meshes of their own, and each method has one cutoff for them and the slab. Atoms count as bonded within 1.22 times the sum of their covalent radii plus 0.1 Å, and hollows of different stacking aren't told apart.", "search": "The learned potential PET-MAD began 18 scans and 40 guesses with the bonds half made, and refined the lowest, which it also tried at 24 other places. Another learned potential climbed from 32 copies of the lowest tops. DFT tried 4 of the lowest paths, and a lower one may exist. Moves between sites and conformers are taken to be faster than the step. One calculator jumped between all these structures, which is the likely cause of any warning on its trajectory's energy.", "known_errors": ["Against 15 barriers of small molecules on Ru, Rh, Ir and NiAl, derived from measurements (three are those of functionals that match molecular beams, one of them RPBE), the mean absolute error was 0.41 eV (46% of the mean size) in rev-vdW-DF2, 0.50 (55%) in r²SCAN+rVV10, 0.35 (39%) in optB88-vdW and 0.16 (18%) in RPBE. On average rev-vdW-DF2 put the 7 from the gas 0.56 eV (77%) too low, the 5 splittings on the surface 0.29 eV (31%) too low and the 3 recombinations 0.28 eV (22%) too high. In rev-vdW-DF2, 29 differences between them of over 0.2 eV (0.87 on average) were 58% off, and 86% had the right sign. So rev-vdW-DF2 missed our pass mark (0.2 eV and 25%, with differences under 50% off and 85% right in sign). RPBE met it. Trends between faces are barely tested. No measured case had a halogen, a precursor or a large ligand, or was on Mo or a silicide.", "In all 26 whole reactions that were checked against tabulated enthalpies (of metal halides, carbonyls and RuO₄), all four methods put the way from the gaseous precursor to the film too far uphill, by a mean 1.6 to 1.9 eV a molecule (47% to 57% of the mean size). Their spread doesn't show this error, and how it's shared among the steps is unknown.", "A random 162 steps were searched again on PET-MAD alone, about three times as hard and from another seed. In rev-vdW-DF2 its top was over 0.1 eV lower (about 14% of a typical barrier) in 24, and that much higher in 11. Only 10 of the lower ones were converged saddles that lead to the products, and those were at most 0.5 eV lower.", "As a test of the program alone, VASP made r²SCAN+rVV10 single points on the same structures for 1099 steps of smaller fragments without spin. Its barriers differed from our DFT code's by a mean 0.004 eV (0.6% of their mean size), and by at most 0.03."], "outcome": "The top is a saddle that was converged on DFT's forces, with a negative curvature along its mode. DFT relaxations from its two sides gave the structures before and after it. Those could stop at 0.05 eV/Å, so either may be a shelf and no true minimum.", "top_above_the_reactants_eV": {"rev-vdW-DF2": 0.06, "r²SCAN+rVV10": 0.06, "optB88-vdW": 0.07, "RPBE": 0.04, "range": "0.03 eV, of values near zero (0.01 eV without RPBE)"}, "top_above_the_free_molecule_eV": {"rev-vdW-DF2": -2.64, "r²SCAN+rVV10": -2.74, "optB88-vdW": -2.63, "RPBE": -1.31, "range": "1.43 eV, 61% of their mean size (0.11 eV without RPBE)", "signs": "agree"}, "reaction_energy_eV": {"rev-vdW-DF2": 0.03, "r²SCAN+rVV10": 0.0, "optB88-vdW": 0.04, "RPBE": -0.14, "range": "0.18 eV, of values near zero (0.04 eV without RPBE)", "signs": "differ, but only by RPBE's"}, "rates": {"about": "By transition-state theory, at kT/h over the highest in free energy of the top and the two sides, with no tunnelling, diffusion or count of equivalent paths. Where two fragments meet, a constant is per site, and is to be multiplied by both coverages. The adsorbate's atoms vibrate harmonically on a rigid slab, with imaginary modes and those under 50 cm⁻¹ raised to that, which understates the entropy of what is loosely bound.", "°C": [200, 300, 400], "forward": {"rev-vdW-DF2_zero_point_change_to_the_top_eV": -0.01, "rev-vdW-DF2_prefactor_over_the_top_at_300_°C_per_s": "2.1e+12", "log10_rate_constant_per_s": {"rev-vdW-DF2": [11.7, 11.8, 11.9], "r²SCAN+rVV10": [11.7, 11.8, 11.9], "optB88-vdW": [11.7, 11.8, 11.9], "RPBE": [11.9, 12.0, 12.1], "range": [0.2, 0.2, 0.2], "range_without_RPBE": [0.0, 0.0, 0.0]}}, "backward": {"rev-vdW-DF2_zero_point_change_to_the_top_eV": 0.0, "rev-vdW-DF2_prefactor_over_the_top_at_300_°C_per_s": "9.8e+11", "log10_rate_constant_per_s": {"rev-vdW-DF2": [11.6, 11.7, 11.7], "r²SCAN+rVV10": [11.3, 11.4, 11.5], "optB88-vdW": [11.7, 11.7, 11.8], "RPBE": [10.1, 10.4, 10.6], "range": [1.6, 1.3, 1.2], "range_without_RPBE": [0.4, 0.3, 0.3]}}, "from_the_gas": {"about": "Of an ideal gas that is trapped at every collision, and then either leaves or takes this step, on 15 sites a nm².", "collisions_per_site_and_s_at_10_Pa": [4500.0, 4100.0, 3800.0], "log10_chance_per_collision": {"rev-vdW-DF2": [0.0, 0.0, 0.0], "r²SCAN+rVV10": [0.0, 0.0, 0.0], "optB88-vdW": [0.0, 0.0, 0.0], "RPBE": [0.0, 0.0, 0.0], "range": [0.0, 0.0, 0.0], "range_without_RPBE": [0.0, 0.0, 0.0]}}}, "in_rev-vdW-DF2": {"apart": {"Al(N(CH3)2)I2*": "Al to 4 Al and 1 Ti; N to 1 Al; I to 1 Al", "Al(N(CH3)2)I*": "Al to 4 Al and 1 Ti; N to 1 Al", "I*": "I to 2 Al"}, "along_the_path": {"before": {"eV_against_the_top_on_the_structures_mesh": -0.06, "parting_Al1–I11_Å": 2.84, "bonded": "Al to 4 Al and 1 Ti; N to 1 Al; I to 1 Al"}, "top": {"eV_against_the_top_on_the_structures_mesh": 0.0, "parting_Al1–I11_Å": 3.31, "bonded": "Al to 4 Al and 1 Ti; N to 1 Al; I to 1 Al"}, "after": {"eV_against_the_top_on_the_structures_mesh": -0.05, "parting_Al1–I11_Å": 3.94, "bonded": "Al to 4 Al and 1 Ti; N to 1 Al; I to 2 Al"}}, "at_the_top": {"bonds_to_the_slab_Å": {"Al1–Ti(s)": [2.66], "Al1–Al(s)": [2.76, 2.9, 2.93, 3.05], "N6–Al(s)": [2.04], "I11–Al(s)": [2.71]}, "own_bonds_Å": {"Al1–N6": 1.98, "C2–N6": 1.48, "N6–C7": 1.48, "Al1–I12": 2.61}, "bader_charge_e": -1.22, "bader_charges_e": {"Al1": 1.04, "C2": 0.29, "N6": -1.51, "C7": 0.29, "I11": -0.66, "I12": -0.71}, "work_function_eV": {"clean": 4.3, "with_it": 4.35}, "d_band_centre_of_the_bonded_atoms_when_clean_eV": 1.23, "largest_move_of_a_slab_atom_Å": 0.19, "wavenumbers_cm-1": "22i 24 29 46 70 91 101 134 148 192 194 240 267 293 325 345 441 497 879 1016 1072 1086 1134 1201 1384 1410 1413 1432 1432 1448 2895 2897 2957 2961 2974 3006", "structure_Å": "Al1 0.00 0.00 1.38; C2 2.31 1.29 2.82; H3 2.95 0.60 2.27; H4 2.11 0.86 3.82; H5 2.85 2.25 2.96; N6 1.04 1.52 2.10; C7 0.23 2.48 2.89; H8 0.76 3.44 2.98; H9 -0.74 2.67 2.39; H10 0.02 2.07 3.89; I11 1.98 -2.33 2.65; I12 -1.79 -0.74 3.12; Ti(s) -0.14 -0.11 -1.27; Al(s) -1.54 -2.25 0.01; Al(s) 1.30 2.11 0.16; Al(s) 1.22 -2.27 0.05; Al(s) -1.52 2.02 -0.10"}}, "notes": ["No barrier was sought between the gas and its adsorbed state."], "run_times": ["a search for a fragment's poses with the learned potential PET-MAD (96 atoms): 534 s on 16 vCPUs (AMD EPYC).", "a search for a step's saddles with the learned potential PET-MAD (96 atoms): 825 s on 16 vCPUs (AMD EPYC).", "rev-vdW-DF2 search for a saddle and its ends in our DFT code, with the learned potential PET-MAD choosing the steps, 2 runs (96 atoms): 259 to 416 s each on 16 vCPUs (AMD EPYC).", "rev-vdW-DF2 relaxation of a slab in our DFT code (84 atoms): 22 s on 16 vCPUs (AMD EPYC).", "rev-vdW-DF2 single point on a slab in our DFT code, with a search for lower electronic states, 3 runs (84 to 96 atoms): 16 to 273 s each on 16 vCPUs (AMD EPYC).", "r²SCAN+rVV10 single point on a slab in our DFT code, with a search for lower electronic states, 2 runs (84 to 96 atoms): 87 to 111 s each on 16 vCPUs (AMD EPYC).", "optB88-vdW single point on a slab in our DFT code, with a search for lower electronic states, 2 runs (84 to 96 atoms): 23 to 50 s each on 16 vCPUs (AMD EPYC).", "RPBE single point on a slab in our DFT code, with a search for lower electronic states, 2 runs (84 to 96 atoms): 21 to 41 s each on 16 vCPUs (AMD EPYC).", "searches for saddles and their ends with a learned potential, and not DFT (96 atoms): 7 s on one shared H100.", "rev-vdW-DF2 force constants of an adsorbate by finite differences in our DFT code, 2 runs (96 atoms): 424 to 748 s each on 16 vCPUs (AMD EPYC)."]}